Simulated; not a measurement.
{"formula": "Mg2Ir6B", "space_group": "Fm-3m", "property": "electric field gradients and quadrupole couplings", "method": {"name": "r²SCAN", "program": "dft", "known_error": "These runs use's own PAW data, which differ from the ground state's."}, "notes": ["The gradients are for atoms at rest. Vzz is the tensor's principal value of largest size. A coupling is the size of eQVzz/h, for the isotope's tabulated quadrupole moment Q (Stone, IAEA, INDC(NDS)-0833, 2021).", "Spin–orbit coupling is left out, which can move the gradients at and beside Ir. In our tests it moved some heavy elements' by next to nothing, and Bi's in Bi₂Se₃ by over half."], "structure": {"cell": {"a": 7.948}, "sites": [["Mg", "8c", 0.25, 0.25, 0.25], ["Ir", "24e", 0.2603, 0, 0], ["B", "4a", 0, 0, 0]], "relaxed_in": "r²SCAN", "starting_structure": "a calculated one from the Alexandria database"}, "values": {"sites": {"Mg": {"Vzz_1e21_V_per_m2": 0.0}, "Ir": {"Vzz_1e21_V_per_m2": -18.6, "asymmetry": 0.0, "Vzz_axis": "along ⟨100⟩ (towards a neighbouring B)", "isotope": "191Ir", "quadrupole_coupling_size_MHz": 366, "highest_NQR_line_MHz": 183}, "B": {"Vzz_1e21_V_per_m2": 0.0}}}, "ground_state": {"method": "r²SCAN", "program": "dft", "energy_above_hull_meV_per_atom": 43, "magnetic_order": "none"}, "notes_on_the_results": {"notes": ["Among the atoms of Ir, Vzz lies along 3 different directions.", "By Löwdin's projections in the DFT code, Ir's d orbitals hold 8.07 electrons, and dxy + dx²−y² − (dxz + dyz)/2 − dz² is +0.26, with z along the axis of Vzz. These counts move charge from anions to cations, so they compare only between sites with like neighbours, and to about 0.03 electron. A positive imbalance makes Vzz more positive, but uneven p orbitals, which aren't counted, often outweigh it.", "The gradient at Ir is less sure than the known error says."]}, "run_times": {"this_property": ["r²SCAN single point with electric field gradients (9 atoms, 15×15×15 k-mesh): 54 s on 4 vCPUs (Intel Xeon).", "r²SCAN single point with electric field gradients on a coarser k-mesh as a check (9 atoms, 12×12×12 k-mesh): 17 s on 4 vCPUs (Intel Xeon).", "r²SCAN single point (9 atoms, 9×9×9 k-mesh): 10 s on 4 vCPUs (AMD EPYC).", "Together these used 5.4 vCPU-minutes."]}}